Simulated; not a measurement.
{"formula": "C28H26N4O4", "space_group": "P-1", "property": "spin–orbit splittings at the band edges", "method": {"name": "r²SCAN with spin–orbit coupling", "program": "dft", "known_error": "In our tests on 11 semiconductors with no atom heavier than tellurium, r²SCAN's split-off energies were typically 5% under the measured ones (in Carrier and Wei, arXiv:cond-mat/0403409), while its gaps are usually too narrow, and its spin splittings have had only one test against measurement (Sakano et al., arXiv:1205.3005)."}, "notes": ["The bands, and so the gap, were made self-consistent with spin–orbit coupling, with no atom moved.", "The crystal has an inversion, which with time reversal keeps every level twofold, so no band's spins are split.", "Coordinates of k are in the reciprocal axes of the conventional cell.", "The remaining notes are on the crystal's structure and ground state.", "In a crystal of molecules, the gap in r²SCAN+rVV10 was typically 35 to 45% narrower than by G₀W₀ in our tests."], "structure": {"cell": {"a": 5.319, "b": 9.305, "c": 12.34, "alpha": 81.74, "beta": 89.05, "gamma": 77.54}, "sites": [["C", "2i", 0.0256, 0.1143, 0.2741], ["C", "2i", 0.0617, 0.6625, 0.8395], ["C", "2i", 0.0825, 0.664, 0.2258], ["C", "2i", 0.0942, 0.5971, 0.3345], ["C", "2i", 0.2088, 0.8522, 0.6728], ["C", "2i", 0.2313, 0.8319, 0.0717], ["C", "2i", 0.2506, 0.7554, 0.1877], ["C", "2i", 0.2736, 0.6214, 0.4065], ["C", "2i", 0.2722, 0.9633, 0.5885], ["C", "2i", 0.2969, 0.6177, 0.7899], ["C", "2i", 0.372, 0.7135, 0.7056], ["C", "2i", 0.4344, 0.7764, 0.26], ["C", "2i", 0.4455, 0.7103, 0.3687], ["C", "2i", 0.4709, 0.7898, 0.0053], ["H", "2i", 0.0384, 0.4736, 0.6376], ["H", "2i", -0.0034, 0.5925, 0.9074], ["H", "2i", 0.0607, 0.3527, 0.8299], ["H", "2i", 0.0718, 0.8061, 0.0286], ["H", "2i", 0.1586, 0.0087, 0.2982], ["H", "2i", 0.131, 0.0683, 0.5683], ["H", "2i", 0.1889, 0.9528, 0.0684], ["H", "2i", 0.2816, 0.5708, 0.4916], ["H", "2i", 0.3645, 0.1563, 0.129], ["H", "2i", 0.4168, 0.5097, 0.819], ["H", "2i", 0.4141, 0.2705, 0.5755], ["H", "2i", 0.4317, 0.1539, 0.7692], ["H", "2i", 0.4449, 0.3162, 0.3343], ["O", "2i", 0.3551, 0.3179, 0.9673], ["O", "2i", 0.4697, 0.8813, 0.9127], ["N", "2i", 0.0974, 0.2061, 0.1923], ["N", "2i", 0.4888, 0.9406, 0.5389]], "relaxed_in": "r²SCAN+rVV10", "starting_structure": "a measured one from the Crystallography Open Database"}, "values": {"r²SCAN_gap_without_the_coupling_eV": 2.55, "r²SCAN_gap_with_the_coupling_eV": 2.55, "valence_top_at": "zone-boundary point k = (0.5, 0, 0)", "conduction_bottom_at": "near k = (0.5, 0.04, −0.5)", "valence_spin_splitting_meV": 0, "valence_spin_splitting_coefficient_α_eV_Å": 0, "conduction_spin_splitting_meV": 0, "conduction_spin_splitting_coefficient_α_eV_Å": 0}, "ground_state": {"method": "r²SCAN+rVV10", "program": "dft", "energy_above_hull_meV_per_atom": 207, "magnetic_order": "none"}, "notes_on_the_results": {"notes": ["Without the coupling, neither edge is a threefold level that lies clear of the other bands, so no split-off energy is given.", "The remaining notes are on the crystal's structure and ground state.", "Its volume ends 6% smaller than in the measured structure from which it began. The calculation leaves out thermal and zero-point expansion."]}, "run_times": {"this_property": ["r²SCAN single point, 2 runs (62 atoms): 17 s (80 k-points) and 18 s (20 k-points) on 16 vCPUs.", "r²SCAN single point with band energies, 2 runs (62 atoms, 20 k-points): 10 s (bands at 23 k-points) and 14 s (bands at 53 k-points) on 16 vCPUs (AMD EPYC).", "r²SCAN+SOC single point with band energies (62 atoms, 20 k-points, with a search for the band edges over many further k-points): 44 s on 16 vCPUs (AMD EPYC).", "Together these used 27 vCPU-minutes."]}}